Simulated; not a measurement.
{"formula": "Rh3PtSn4", "space_group": "Pm", "property": "relaxed structure and formation energy", "method": {"name": "r²SCAN", "program": "our DFT code", "known_error": "On alloys and other crystals with few anions or none in our tests, it missed measured formation enthalpies by 0.05 eV per atom and volumes by 1.5% on average. Its competing phases and elements may have used any of our builds. Put on one zero, their energies agreed within 0.13 meV per atom in nine of ten, but about one magnetic run in fifty ended in another state."}, "notes": ["A learned potential took the relaxation's first steps, and DFT finished it. No distortion of lower symmetry was looked for, except any that an order of spins or orbitals brings, so the crystal may be unstable against one.", "The values with spin–orbit coupling rest on a further run, with no atom moved. All the others leave it out. In our tests on six compounds, our DFT code and VASP differed by 0.01 eV per atom on average in the coupling's effect on the formation energy.", "The hull is built from a list of measured and predicted phases of these elements, in the same method. Most of those were relaxed by a learned potential and then loosely by DFT, which in a few left the potential's cell as it was.", "In our tests the cohesive energies of 22 transition metals missed by 0.4 eV per atom on average, and a compound carries its elements' errors in proportion.", "The states at the Fermi level are averaged over about 0.1 eV.", "A label such as Rh1 counts that element's sites, in the structure's order.", "The formation energy is relative to fcc Rh, fcc Pt and grey Sn.", "Our list of phases has no other structure of this formula, so none was compared.", "r²SCAN puts grey tin, the reference for Sn, about 0.1 eV per atom too far below white tin, the metal (against the real difference in Mehl et al., arXiv:2010.07168). So a metal's formation energy can be about 0.1 eV too high for each Sn atom, as our fit to measured intermetallics also finds, with a wide scatter. That changes its energy above the hull only where elemental Sn is a competing phase."], "values": {"formation_energy_eV_per_atom": -0.528, "energy_above_hull_meV_per_atom": 0, "cohesive_energy_eV_per_atom": 4.91, "band_gap_eV": 0.0, "states_at_fermi_level_per_eV_per_atom": 0.37, "unenhanced_sommerfeld_coefficient_mJ_per_K2_per_mol_of_atoms": 0.87, "density_g_per_cm3": 10.67, "volume_Å3_per_atom": 19.04, "magnetic_order": "none", "formation_energy_with_spin_orbit_eV_per_atom": -0.515, "band_gap_with_spin_orbit_eV": 0.0, "states_at_fermi_level_with_spin_orbit_per_eV_per_atom": 0.38, "dimensions_of_bonding": 3, "is_polar": true, "nearest_neighbours_Å": {"Rh–Sn": 2.62, "Pt–Sn": 2.7}, "neighbours": {"Rh1 and Rh2": "6 Sn at 2.62 to 2.71 Å and 2 Rh at 2.90 to 2.91 Å", "Rh3": "6 Sn (3 at 2.68, 2 at 2.71 and 1 at 2.76 Å) and 2 Pt at 2.88 and 2.92 Å", "Pt": "6 Sn (3 at 2.70, 2 at 2.75 and 1 at 2.76 Å) and 2 Rh at 2.88 and 2.92 Å", "Sn1 and Sn2": "4 Rh at 2.62 to 2.71 Å, 2 Pt at 2.70 to 2.75 Å and 2 Sn at 3.31 to 3.38 Å", "Sn3": "5 Rh (2 at 2.67, 2 at 2.71 and 1 at 2.76 Å), 1 Pt at 2.70 Å and 2 Sn at 3.31 Å", "Sn4": "5 Rh (2 at 2.66 and 3 at 2.68 Å), 1 Pt at 2.76 Å and 2 Sn at 3.38 Å"}, "shortest_distances_of_other_pairs_Å": {"Pt–Pt": 3.98}, "lowest_mixture_of_other_formulas": [{"formula": "RhSn", "space_group": "Pnma", "share_of_atoms": 0.5, "formation_energy_eV_per_atom": -0.488, "structure_is_by_analogy": true}, {"formula": "RhPtSn2", "space_group": "P-3m1", "share_of_atoms": 0.5, "formation_energy_eV_per_atom": -0.565, "structure_is_by_analogy": true}], "energy_above_that_mixture_meV_per_atom": -2}, "structure": {"cell": {"a": 5.746, "b": 3.975, "c": 6.667, "beta": 90.17}, "sites": [["Rh", "1a", 0, 0, 0], ["Rh", "1a", 0.4993, 0, 0.0609], ["Rh", "1b", 0.0119, 0.5, 0.5654], ["Pt", "1b", 0.515, 0.5, 0.5042], ["Sn", "1a", 0.2921, 0, 0.6985], ["Sn", "1a", 0.8029, 0, 0.3651], ["Sn", "1b", 0.2167, 0.5, 0.1909], ["Sn", "1b", 0.7205, 0.5, 0.8786]], "relaxed_in": "r²SCAN", "before_relaxation": {"source": "a guess, made by putting other elements into another crystal's structure, and relaxing or resizing it with learned potentials", "space_group": "Pm", "cell": {"a": 5.68, "b": 3.992, "c": 6.682, "beta": 90.13}, "sites": [["Rh", "1a", 0, 0, 0], ["Rh", "1a", 0.5001, 0, 0.0666], ["Rh", "1b", 0.014, 0.5, 0.568], ["Pt", "1b", 0.5159, 0.5, 0.5034], ["Sn", "1a", 0.2943, 0, 0.7003], ["Sn", "1a", 0.8053, 0, 0.367], ["Sn", "1b", 0.2164, 0.5, 0.1923], ["Sn", "1b", 0.7193, 0.5, 0.8777]]}}, "notes_on_the_results": {"notes": ["The RhSn in the mixture lies 27 meV per atom below a measured form, which is in space group P2_13 (COD 1538742).", "The relaxed crystal is itself among the listed phases, one built by analogy with a form of Rh₃PtGe₄.", "No lower state came from starting with parallel spins."]}, "run_times": {"relaxation_and_ground_state": ["The learned potential PET-MAD, first guess at the structure, which DFT may not use (8 atoms): 12 s on 4 vCPUs (AMD EPYC).", "Our DFT code, r²SCAN single point, 4 runs (8 atoms): from 11 s (60 k-points, spin-polarised) to 34 s (210 k-points, spin-polarised, light settings) on 4 vCPUs (AMD EPYC), summing to 74 s.", "Our DFT code, r²SCAN single point (8 atoms, 560 k-points): 13 s on 16 vCPUs (AMD EPYC).", "Our DFT code, r²SCAN relaxation (8 atoms, 240 k-points, 8 steps): 21 s on 16 vCPUs (AMD EPYC).", "Our DFT code, r²SCAN single point with band energies (8 atoms, 280 k-points, bands at 395 k-points): 19 s on 16 vCPUs (AMD EPYC).", "Our DFT code, r²SCAN single point with density of states (8 atoms, 144 k-points, 1,152-point k-mesh for the density of states): 15 s on 16 vCPUs (AMD EPYC).", "Our DFT code, r²SCAN+SOC single point with density of states (8 atoms, 144 k-points, 1,152-point k-mesh for the density of states): 58 s on 16 vCPUs (AMD EPYC).", "Together these used 39 vCPU-minutes."]}}